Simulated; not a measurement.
{"formula": "VMn11Ga2Al2", "space_group": "R-3m", "property": "orbital make-up of the electronic states", "method": {"name": "r²SCAN, with Löwdin's projections of the states", "program": "our DFT code", "known_error": "In our tests on 61 crystals, our DFT code and VASP agreed within 0.05 eV on a centre and 1 point on a share nine times in ten, but another choice of orbitals often changes a share by 10 to 60% of itself, and typically moves a centre by 0.1 eV, or by 0.3 for an early metal's d and 0.7 for a metal's p."}, "notes": ["Our DFT code projects the states on free atoms' orbitals, made orthogonal by Löwdin's method, and our own script averages over energy, so counts and shares are approximate.", "A shell's centre is the mean energy of the middle 80% of its filled states, over all its element's atoms, and its marks are the means around their 10% and 90% points. Its count includes its share of the bonds, so a formally empty shell has one too.", "Energies are from the Fermi level, and states are counted down to −12 eV, or −17 for V 3d, Ga 4s, Ga 4p and Al 3p. A shell may have gaps between its marks, so its centre is a mean and needn't be a level. Weight in a distant band can pull a mark far out, and the centre too.", "Densities of states are of both spins, and are converged to about 5%, except beside narrow peaks and in dips. Those at the Fermi level are averaged over about 0.1 eV, so beside a steep edge they take in its tail.", "The rest of the states lies in shells that aren't named, such as most elements' outer s, or in no orbital, as between the atoms. Most metals' empty p shells aren't projected on, so their neighbours' counts and shares take in part of that weight.", "The remaining notes are on the crystal's structure and ground state.", "r²SCAN can give a metal moments that are too large, or that the real one lacks, and can choose the wrong order.", "r²SCAN's large moments on Mn made several metals' volumes over 5% too large in our tests."], "structure": {"cell": {"a": 4.342, "c": 42.557}, "sites": [["V", "3a", 0, 0, 0], ["Mn", "3b", 0, 0, 0.5], ["Mn", "6c", 0, 0, 0.0618], ["Mn", "6c", 0, 0, 0.1867], ["Mn", "6c", 0, 0, 0.248], ["Mn", "6c", 0, 0, 0.3117], ["Mn", "6c", 0, 0, 0.4361], ["Ga", "6c", 0, 0, 0.3733], ["Al", "6c", 0, 0, 0.1244]], "relaxed_in": "r²SCAN", "starting_structure": "a calculated one, made by putting other elements into a structure from the Materials Project or the Crystallography Open Database and relaxing it with the learned potential PET-OMat"}, "values": {"filled_shells": {"V 3d": {"electrons_per_atom": 3.9, "centre_eV": -2.08, "lower_mark_eV": -4.0, "upper_mark_eV": -0.9}, "Mn 3d": {"electrons_per_atom": 5.6, "centre_eV": -3.35, "lower_mark_eV": -4.6, "upper_mark_eV": -1.3}, "Ga 4s": {"electrons_per_atom": 1.3, "centre_eV": -7.45, "lower_mark_eV": -9.1, "upper_mark_eV": -3.0}, "Ga 4p": {"electrons_per_atom": 3.1, "centre_eV": -3.36, "lower_mark_eV": -5.8, "upper_mark_eV": -0.9}, "Al 3p": {"electrons_per_atom": 3.1, "centre_eV": -3.33, "lower_mark_eV": -6.1, "upper_mark_eV": -0.8}}, "states_at_the_fermi_level_per_eV_per_atom": 0.61, "mean_states_per_eV_per_atom_in_ranges_from_the_fermi_level": {"−1.5 to 0 eV": 0.54, "−0.3 to 0 eV": 0.52, "0 to 0.3 eV": 0.76, "0 to 1.5 eV": 1.04}, "shares_at_the_fermi_level_percent": {"Mn 3d": 69, "Al 3p": 7, "Ga 4p": 6, "V 3d": 5, "Ga 4s": 1, "the rest": 13}, "states_at_the_fermi_level_per_eV_per_atom_of_its_element": {"V 3d": 0.48, "Mn 3d": 0.61, "Ga 4s": 0.033, "Ga 4p": 0.3, "Al 3p": 0.32}}, "ground_state": {"method": "r²SCAN", "program": "our DFT code", "energy_above_hull_meV_per_atom": 18, "magnetic_order": "ferrimagnetic"}, "notes_on_the_results": {"notes": ["Within 1.5 eV of the Fermi level the density of states, per eV and atom and averaged over about 0.1 eV, is highest (2.08) at +1.45 eV. Within 1.5 eV of the Fermi level it is lowest (0.45) at −0.40 eV."]}, "run_times": {"this_property": ["Our DFT code, r²SCAN single point with density of states (16 atoms, 10×10×10 k-mesh, 18×18×18 k-mesh for the density of states, spin-polarised): 7.2 min on 16 vCPUs (Intel Xeon)."]}}